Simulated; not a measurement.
{"formula": "LaBiScO2", "space_group": "Cmcm", "property": "band gap", "method": {"name": "HSE06, without phonons or spin–orbit coupling, but for the values that name the coupling", "program": "dft", "known_error": "In our tests HSE06 closed several narrow gaps, of up to 0.3 eV, and an optical one of 0.75 eV. A zero can also be false where the real crystal has a lower symmetry."}, "notes": ["The calculation keeps the crystal's symmetry, so it could miss a gap that needs orbitals or charges to order, or atoms to pair."], "structure": {"cell": {"a": 5.533, "b": 13.656, "c": 5.449}, "sites": [["La", "4c", 0, 0.0949, 0.25], ["Bi", "4c", 0, 0.75, 0.25], ["Sc", "4c", 0, 0.4361, 0.25], ["O", "8e", 0.266, 0, 0]], "relaxed_in": "r²SCAN", "starting_structure": "a calculated one from the Alexandria database"}, "values": {"band_gap_eV": 0.0, "band_gap_with_spin_orbit_eV": 0.0}, "ground_state": {"method": "r²SCAN", "program": "dft", "energy_above_hull_meV_per_atom": 103, "band_gap_eV": 0.0, "band_gap_with_spin_orbit_eV": 0.0, "magnetic_order": "none"}, "notes_on_the_results": {"notes": ["When HSE06 is made self-consistent with spin–orbit coupling, there is still no gap."]}, "run_times": {"this_property": ["HSE06 single point with band energies (10 atoms, 90 k-points, bands at 8 k-points): 27 s on 16 vCPUs (AMD EPYC).", "r²SCAN+SOC single point with band energies (10 atoms, 144 k-points, with a search for the band edges over many further k-points): 18 s on 16 vCPUs (AMD EPYC).", "HSE06+SOC single point with band energies (10 atoms, 90 k-points, bands at 2 k-points): 2.3 min on 32 vCPUs (AMD EPYC).", "Together these used 85 vCPU-minutes."]}}